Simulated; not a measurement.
{"formula": "Nb5AlAs2", "space_group": "I4/mcm", "property": "electric field gradients and quadrupole couplings", "method": {"name": "r²SCAN", "program": "dft", "known_error": "In our tests on 74 crystals, 83 quadrupole couplings of various elements lay typically 10% from the measured ones, and within 25% four times in five, though small ones can be far off."}, "notes": ["The gradients are for atoms at rest. Vzz is the tensor's principal value of largest size. A coupling is the size of eQVzz/h, for the isotope's tabulated quadrupole moment Q (Stone, IAEA, INDC(NDS)-0833, 2021). A site's number counts its element's sites in the structure's order."], "caution": "Some of these results are doubtful; see the notes after them.", "values": {"sites": {"Nb1": {"Vzz_1e21_V_per_m2": -3.71, "asymmetry": 0.0, "isotope": "93Nb", "quadrupole_coupling_size_MHz": 28.7, "highest_NQR_line_MHz": 4.78}, "Nb2": {"Vzz_1e21_V_per_m2": -5.21, "asymmetry": 0.53, "isotope": "93Nb", "quadrupole_coupling_size_MHz": 40.3, "highest_NQR_line_MHz": 6.56}, "Al": {"Vzz_1e21_V_per_m2": 0.69, "asymmetry": 0.0, "isotope": "27Al", "quadrupole_coupling_size_MHz": 2.45, "highest_NQR_line_MHz": 0.734}, "As": {"Vzz_1e21_V_per_m2": 11.0, "asymmetry": 0.46, "Vzz_axis": "along c", "isotope": "75As", "quadrupole_coupling_size_MHz": 82.7, "highest_NQR_line_MHz": 42.8}}}, "structure": {"cell": {"a": 10.148, "c": 5.174}, "sites": [["Nb", "4b", 0, 0.5, 0.25], ["Nb", "16k", 0.0762, 0.2234, 0], ["Al", "4a", 0, 0, 0.25], ["As", "8h", 0.1657, 0.6657, 0]], "relaxed_in": "r²SCAN", "starting_structure": "a guess, made by putting other elements into another crystal's structure, and relaxing or resizing it with learned potentials"}, "ground_state": {"method": "r²SCAN", "program": "dft", "energy_above_hull_meV_per_atom": 0, "magnetic_order": "none"}, "notes_on_the_results": {"notes": ["By Löwdin's projections, As's p orbital along the axis of Vzz holds 1.15 electrons, and the two across it 1.24 each on average. These counts move charge from anions to cations, so they compare only between sites with like neighbours, and to about 0.03 electron. In our tests an imbalance of under 0.2 electron followed the gradient poorly.", "At Nb1, Nb2 and Al, a coarser mesh of k-points may change the gradient by up to a quarter, or by 0.04 × 10²¹ V/m² where it is small."]}, "run_times": {"this_property": ["r²SCAN single point with electric field gradients (16 atoms, 768 k-points): 16 s on 16 vCPUs (AMD EPYC).", "r²SCAN single point with electric field gradients (16 atoms, 320 k-points): 29 s on 4 vCPUs (AMD EPYC).", "r²SCAN single point (16 atoms, 320 k-points): 38 s on 4 vCPUs (AMD EPYC).", "Together these used 8.7 vCPU-minutes."]}}